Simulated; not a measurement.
{"formula": "MnCl2", "space_group": "R-3m", "property": "altermagnetism and spin splitting", "method": {"name": "r²SCAN+U+rVV10 (U = 1.7 eV on Mn)", "program": "dft", "known_error": "Its classing of a given order agreed with a second analysis for all 137 antiferromagnets in our tests, so it is as sure as the calculated order and structure."}, "notes": ["The remaining notes are on the crystal's structure and ground state.", "In our tests on five chlorides and bromides, the gap in r²SCAN with a U was up to 1.5 eV too narrow.", "r²SCAN+U+rVV10 can choose the wrong magnetic order, or give one to a crystal that really has none."], "structure": {"cell": {"a": 3.692, "c": 17.423}, "sites": [["Mn", "3a", 0, 0, 0], ["Cl", "6c", 0, 0, 0.2536]], "relaxed_in": "r²SCAN+U+rVV10 (U = 1.7 eV on Mn)", "starting_structure": "a calculated one from the Materials Project"}, "values": {"is_altermagnet": false, "largest_spin_moment_within_a_sphere_μB": 4.5}, "ground_state": {"method": "r²SCAN+U+rVV10", "program": "dft", "energy_above_hull_meV_per_atom": 0, "magnetic_order": "antiferromagnetic"}, "notes_on_the_results": {"notes": ["In the calculated order, spins are parallel out to 3.69 Å, and opposed in all of the Mn–Mn pairs at 6.19 Å and in none at 6.40 Å. The real crystal's pattern can be another.", "It isn't an altermagnet, since a translation takes one spin's atoms to the other's, which makes the two spins' bands the same at every k-point. None of the orders that were searched is one."]}}